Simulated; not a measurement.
{"formula": "Ba8Bi4O3", "space_group": "I4/mmm", "property": "optical response and colour of a metal", "method": {"name": "r²SCAN+rVV10", "program": "dft", "known_error": "In our tests on 21 metals, its reflectance near 633 nm missed the measured one by 4 percentage points in the median, but by 19 to 28 in copper, TiN and AuAl₂, and in an earlier test by 38 in VN."}, "notes": ["The spectrum is that of independent particles, without local fields or spin–orbit coupling. The free electrons' damping isn't calculated, but taken as 0.1 eV. The transitions between bands are smeared by 0.1 eV, and their lifetimes, which would smooth peaks and dips, are left out.", "A reflectance is a flat surface's at normal incidence, and the colour is that of its mirror reflection in daylight. They and ε are means over polarisations. The film is free-standing and has that mean ε, and the sunlight is AM1.5G. The sphere is far smaller than the wavelength, and a value for a range is a mean over photon energy. The dip is the lowest clear local minimum from 390 to 750 nm, and its place is only rough.", "The lowest plasmon is taken as the first energy at which ε₁ rises through zero with an ε₂ under 2, or under 5 if that zero is sharp. The strongest peak of energy loss can lie far higher."], "values": {"unscreened_plasma_energy_of_free_electrons_eV": 1.86, "least_unscreened_plasma_energy_over_polarisations_eV": 0.77, "polarisation_of_plasmon_and_onset": "across c", "lowest_plasmon_eV": 1.2, "interband_onset_eV": null, "width_of_clear_window_above_plasmon_eV": 0.67, "reflectance_percent": {"450 nm": 26, "550 nm": 27, "633 nm": 21, "650 nm": 20}, "permittivity_at_633_nm": {"ε1": 7.2, "ε2": 1.3}, "dip_in_reflectance": {"wavelength_nm": 420, "reflectance_percent": 25}, "interband_ε2": {"0.5 eV": 19, "0.75 eV": 8.4, "1 eV": 1.0, "1.25 eV": 0.76, "1.5 eV": 0.59, "2 eV": 1.4, "3 eV": 4.8, "5 eV": 5.7}, "colour_CIELAB": {"L*": 58, "a*": -7, "b*": -2, "C*": 7}, "sunlight_absorbed_by_an_opaque_piece_percent": 72, "daylight_through_a_10_nm_film_percent": 65, "width_of_hyperbolic_range_eV": 0.12, "absorption_of_a_small_sphere_in_water_um2_per_um3": {"400 to 700 nm": 8.6, "700 to 1350 nm": 11}, "mean_interband_ε2_from_800_to_2500_nm": 4.9}, "structure": {"cell": {"a": 5.167, "c": 39.312}, "sites": [["Ba", "4c", 0, 0.5, 0], ["Ba", "4d", 0, 0.5, 0.25], ["Ba", "4e", 0, 0, 0.0824], ["Ba", "4e", 0, 0, 0.3342], ["Bi", "4e", 0, 0, 0.1724], ["Bi", "4e", 0, 0, 0.434], ["O", "2a", 0, 0, 0], ["O", "4e", 0, 0, 0.2723]], "relaxed_in": "r²SCAN+rVV10", "starting_structure": "a calculated one from the Open Quantum Materials Database"}, "ground_state": {"method": "r²SCAN+rVV10", "program": "dft", "energy_above_hull_meV_per_atom": 96, "magnetic_order": "none"}, "notes_on_the_results": {"notes": ["The free electrons' plasma energy is 1.86 eV (2.2 across c and 0.8 along c). The plasmon is given for light polarised across c, where the crystal conducts best. With the transitions between bands, the lowest plasmon lies at 1.20 eV, where that polarisation's ε₁ rises through zero and ε₂, with the free electrons' part, is 1.0. By axis, the lowest plasmons are: 1.20 eV across c and none under 8 eV (a zero at 0.37 eV is too damped) along c.", "Up to 8 eV, the mean ε₂ of the transitions between bands has local peaks of 6.5 at 2.6 eV and 9.5 at 4.5 eV. For light polarised across c, the ε₂ of the transitions between bands is already over 1 at 0.3 eV, the lowest energy that is looked at, so no onset is given. But it falls under 1 higher up. Counting only energies below 5 eV, it stays there longest from 0.92 eV, and that stretch ends at 1.87 eV. It stays under 1 from the plasmon up to 1.87 eV, which is a clear window of 0.67 eV.", "At 633 nm, depending on the polarisation, it reflects 19% across c and 25% along c, a contrast of 6 points.", "Between 0.5 and 5 eV, a small sphere of it in water absorbs with its most prominent peak at 1.02 eV, where its cross-section for each volume is 85 μm² per μm³ and ε is −3.6 + 0.87i for the polarisation that absorbs most. The sphere's plasmon needs ε₁ near −3.5 and a small ε₂.", "From 1.01 eV to 1.13 eV the crystal is hyperbolic: ε₁ is negative for one polarisation and positive for another, and in both larger in size than ε₂. The loss matters least at 1.09 eV, where ε is −1.8 + 0.87i across c and 2.9 + 1.5i along c. Its lower end is set by the positive ε₁, and just beyond it ε is 2.2 + 2.4i along c. Its upper end is set by the negative ε₁, and just beyond it ε is −0.84 + 0.92i across c."]}, "run_times": {"this_property": ["r²SCAN+rVV10 single point with independent-particle optics (15 atoms, 144 k-points, 179 empty bands, k·p interpolation between the k-points): 23 min on 16 vCPUs (AMD EPYC)."]}}